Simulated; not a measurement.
{"property": "how strain changes a hop's barrier", "host": "zinc-blende ZnS", "formula": "ZnS", "defect": "Cd on a site of Zn paired with a vacancy of Zn", "symbol": "Cd_Zn–v_Zn", "method": "Plane-wave PAW DFT, in a supercell of 256 sites with one k-point away from Γ, Gaussian smearing of 0.01 eV and no symmetry, at 0 K and without vibrations, dispersion or spin–orbit coupling. The starts are the lowest form and the highest saddle of the lowest path for long-range travel that a search with elastic bands had found in r²SCAN, without strain and with an older build. That path keeps the vacancy within 5.3 Å of the guest. r²SCAN relaxed the atoms to 0.005 eV/Å without strain, and to 0.01 at each strain of the series. The saddle, to twice those forces, came from a minimum-mode search that tested its curvature and order once but not its ends, and was mostly followed by relaxations across that mode and our own Newton steps along it. HSE06 and PBEsol each moved the atoms again, without strain. Each method has its own lattice and elastic constants, and its cutoff's middle is 450 eV in r²SCAN, 390 eV in HSE06 and 390 eV in PBEsol. Each relaxed cell was searched for lower electronic states. A strained one starts from the unstrained structure and magnetic order, so another form may come lower under strain. Dipoles come from the stress less the perfect supercell's, averaged over the defect's own symmetry. Charged formation energies have Kumagai and Oba's correction, with r²SCAN's static permittivity and its slope in the strain. Their dipoles take the band edge's own slope, in place of the program's estimated offset. A barrier is a plain difference of energies.", "known_error": "This kind missed its check against measurements. The main methods missed five measured migration volumes, all small, by 93% of their mean size on average. Only one was in a host with a gap, germanium, where r²SCAN has the right sign but over twice the size. No saddle's anisotropy was checked. A migration volume can depend on the supercell's size, mostly in oxides and Ge. In r²SCAN a larger supercell changed 13 of 77 migration volumes by over 10% and 0.5 Å³, with a median of 19% among those. Ten of them were among the 32 in oxides, and two among the five in Ge.", "definitions": "Strain and stress are positive in tension. The conventional cell's a lies along x and its b in the plane of x and y, and tensors are listed as xx, yy, zz, yz, xz and xy. The elastic dipole is minus the formation energy's slope in the strain, with the atoms' chemical potentials fixed. The relaxation volume is that energy's slope in the pressure, where 1 Å³ is 6.24 meV/GPa. It's the crystal's change of volume at a fixed number of sites. An atom's listed neighbours are only its nearest, and may leave out bonds that are over about a tenth longer. So these volumes and the series leave out the new site that a vacancy's atom may take elsewhere, which its formation volume and enthalpy would include. A charged defect's values depend on where its electrons go, and have the Fermi level tied to the valence band's top unless they name the conduction band. Where a strain splits either edge, dipoles and slopes take its mean. The barrier is the saddle's energy over the lowest form's, which needn't lie beside it, and leaves out the defect's formation. The migration dipole is the saddle's less the mean over the lowest form's orientations, and a positive migration volume means that pressure raises the barrier. Under biaxial strain the crystal is a film on the named plane with a free face, and under uniaxial stress a bar along the named direction with free sides, both by linear elasticity. Slopes are for the printed orientation under each equivalent plane or direction. The series takes at each sign the one that lowers the energy most, as if the defect could turn, and does so for the form and the saddle separately, so it gives the easiest copy of this hop, which needn't be enough for long-range travel. The barrier's slopes hold only while a strain splits the lowest form's orientations by less than kT.", "notes": ["Another saddle on the path lay within 0.15 eV of this one, and could become the highest under strain.", "This charge needn't be the stable one at a given Fermi level."], "host_crystal": {"space_group": "F-43m", "a_b_c_Å": {"r²SCAN": [5.39, 5.39, 5.39], "HSE06": [5.425, 5.425, 5.425], "PBEsol": [5.357, 5.357, 5.357]}, "volume_per_atom_Å3": {"r²SCAN": 19.58, "HSE06": 19.96, "PBEsol": 19.21}, "bulk_modulus_GPa": {"r²SCAN": 79, "HSE06": 75, "PBEsol": 79}, "elastic_constants_in_r²SCAN_GPa": {"C11": 107, "C12": 64, "C44": 50}, "band_gap_eV": {"r²SCAN": 2.71, "HSE06": 3.28, "PBEsol": 2.09}, "gap_under_pressure_meV_per_GPa": {"r²SCAN": 58.5, "HSE06": 63.2, "PBEsol": 54.6}}, "lowest_form": {"charge": -2, "net_spin_μB": 0, "structure_in_r²SCAN": {"point_group_within_0.04_Å": "m", "in_words": "One Cd has 4 S at 2.43 to 2.55 Å, and lies 0.17 Å from a site of Zn, which in the perfect crystal has 4 neighbours at a mean 2.33 Å. A site of Zn, which in the perfect crystal has 4 neighbours at a mean 2.33 Å, is empty, with 4 S at 2.16 to 2.28 Å from its middle.", "nearest_atoms_Å": ["Cd 1.29 -1.29 -0.03", "S -0.14 0.14 -1.38", "S -2.59 -0.02 1.34", "S 0.01 2.58 1.34", "S -2.61 2.61 -1.28", "S -0.04 -2.83 1.47", "S 2.83 0.04 1.47", "S 2.82 -2.82 -1.39"]}, "Bader_charges_and_volumes_in_r²SCAN": "Cd +0.91 e and 19.4 Å³; the perfect host's S -0.97 e and 26.1 Å³; the perfect host's Zn +0.97 e and 13.1 Å³", "elastic_dipole_eV": {"r²SCAN": [0.1, 0.1, 0.7, -0.3, 0.3, 0.3], "HSE06": [0.7, 0.7, 1.3, -0.3, 0.3, 0.3], "PBEsol": [-1.3, -1.3, -0.7, -0.3, 0.3, 0.2]}, "relaxation_volume_Å3": {"r²SCAN": 0.6, "HSE06": 2.0, "PBEsol": -2.2}, "relaxation_volume_with_the_Fermi_level_at_the_conduction_band_Å3": {"r²SCAN": -18.1, "HSE06": -18.2, "PBEsol": -19.7}}, "saddle": {"charge": -2, "net_spin_μB": 0, "structure_in_r²SCAN": {"point_group_within_0.04_Å": "m", "in_words": "One Cd has 4 S at 2.46 to 2.55 Å, and lies 0.17 Å from a site of Zn, which in the perfect crystal has 4 neighbours at a mean 2.33 Å. One Zn lies between the sites, with 1 S at 2.19 Å and 2 S at 2.56 to 2.57 Å. A site of Zn, which in the perfect crystal has 4 neighbours at a mean 2.33 Å, is empty, with 3 S at 2.14 to 2.30 Å and 1 S at 2.49 Å from its middle. A second has the same distances.", "nearest_atoms_Å": ["Cd 1.97 -1.09 -1.09", "Zn -0.27 0.43 0.43", "S 0.37 0.43 -2.25", "S 0.37 -2.25 0.43", "S -2.45 0.34 0.34", "S -2.17 -2.30 2.98", "S -2.17 2.98 -2.30", "S 0.52 0.39 2.88", "S 0.52 2.88 0.39", "S 3.38 -2.52 -2.52", "S 3.33 0.43 0.43"]}, "Bader_charges_and_volumes_in_r²SCAN": "Cd +0.88 e and 18.8 Å³; Zn +1.02 e and 12.7 Å³", "elastic_dipole_eV": {"r²SCAN": [2.6, -2.9, -2.9, 2.1, 0.1, 0.1], "HSE06": [3.3, -2.2, -2.2, 1.9, 0.1, 0.1], "PBEsol": [1.0, -4.3, -4.3, 2.0, 0.2, 0.2]}, "relaxation_volume_Å3": {"r²SCAN": -2.1, "HSE06": -0.7, "PBEsol": -5.1}, "relaxation_volume_with_the_Fermi_level_at_the_conduction_band_Å3": {"r²SCAN": -20.8, "HSE06": -21.0, "PBEsol": -22.6}}, "hop": {"largest_moves_between_its_ends": "Zn by (0.0, 2.6, -2.6) Å", "barrier_eV": {"r²SCAN": 1.38, "HSE06": 1.39, "PBEsol": 1.33}, "migration_dipole_eV": {"r²SCAN": [2.3, -3.2, -3.2, 2.1, 0.1, 0.1], "HSE06": [2.3, -3.1, -3.1, 1.9, 0.1, 0.1], "PBEsol": [2.1, -3.2, -3.2, 2.0, 0.2, 0.2]}, "migration_volume_Å3": {"r²SCAN": -2.7, "HSE06": -2.7, "PBEsol": -2.9}, "slopes_of_the_barrier": {"meV_per_%_of_biaxial_strain": {"(0 0 1), (0 1 0)": {"r²SCAN": -29, "HSE06": -29, "PBEsol": -28}, "(1 0 0)": {"r²SCAN": 91, "HSE06": 89, "PBEsol": 90}}, "meV_per_%_of_strain_under_uniaxial_stress": {"[1 1 0], [1 0 1]": {"r²SCAN": -16, "HSE06": -16, "PBEsol": -16}, "[1 -1 0], [1 0 -1]": {"r²SCAN": -14, "HSE06": -14, "PBEsol": -13}, "[0 1 1]": {"r²SCAN": 27, "HSE06": 26, "PBEsol": 26}, "[0 1 -1]": {"r²SCAN": 67, "HSE06": 64, "PBEsol": 66}}}, "classical_rates_with_an_assumed_prefactor_of_1e13_per_s": {"at_400_°C": {"log10_of_hops_per_s": {"r²SCAN": 2.7, "HSE06": 2.6, "PBEsol": 3.1}, "factor_at_1_GPa_of_pressure": {"r²SCAN": 1.3, "HSE06": 1.3, "PBEsol": 1.4}, "range_of_the_methods_in_decades": 0.5}}}, "agreement_of_the_methods": "Each of the defect's volumes and slopes has 3 methods. Of the 11 that aren't close to zero, they differ on the sign of 1 (the volume of the lowest form), and their range is a median 5% of the largest size.", "series_in_r²SCAN": {"hydrostatic_pressure": {"volume_change_%": [-1.5, 0.0, 1.5], "pressure_GPa": [1.22, 0.0, -1.14], "lowest_form": {"mean_distance_from_Cd_to_its_4_nearest_S_Å": [2.498, 2.509, 2.519], "mean_distance_from_an_empty_site_of_Zn_to_its_neighbours_Å": [2.199, 2.237, 2.276]}, "saddle": {"mean_distance_from_Cd_to_its_4_nearest_S_Å": [2.492, 2.501, 2.51], "mean_distance_from_an_empty_site_of_Zn_to_its_neighbours_less_any_that_has_left_its_site_Å": [2.266, 2.294, 2.324]}, "barrier_eV": [1.359, 1.381, 1.398]}, "biaxial_strain_on_(0 0 1)_unless_another_is_named": {"strain_%": [-2.0, -1.0, 0.0, 1.0, 2.0], "stress_GPa": [-2.03, -0.98, 0.0, 0.92, 1.78], "volume_change_per_unit_strain": 0.8, "lowest_form": {"plane": ["(0 0 1)", "(0 0 1)", null, "(0 1 0)", "(0 1 0)"], "mean_distance_from_Cd_to_its_4_nearest_S_Å": [2.5, 2.504, 2.509, 2.515, 2.521], "mean_distance_from_an_empty_site_of_Zn_to_its_neighbours_Å": [2.203, 2.22, 2.237, 2.261, 2.284]}, "saddle": {"plane": ["(1 0 0)", "(1 0 0)", null, "(0 0 1)", "(0 0 1)"], "mean_distance_from_Cd_to_its_4_nearest_S_Å": [2.491, 2.496, 2.501, 2.505, 2.509], "mean_distance_from_an_empty_site_of_Zn_to_its_neighbours_less_any_that_has_left_its_site_Å": [2.265, 2.279, 2.294, 2.309, 2.325]}, "barrier_eV": [1.209, 1.296, 1.381, 1.349, 1.304]}, "uniaxial_stress_along_[1 1 0]_unless_another_is_named": {"strain_%": [-1.0, 0.0, 1.0], "stress_GPa": [-0.99, 0.0, 0.96], "volume_change_per_unit_strain": 0.41, "lowest_form": {"direction": ["[1 -1 0]", null, "[0 1 -1]"], "mean_distance_from_Cd_to_its_4_nearest_S_Å": [2.506, 2.509, 2.512], "mean_distance_from_an_empty_site_of_Zn_to_its_neighbours_Å": [2.23, 2.237, 2.249]}, "saddle": {"direction": ["[0 1 -1]", null, "[1 1 0]"], "mean_distance_from_Cd_to_its_4_nearest_S_Å": [2.499, 2.501, 2.503], "mean_distance_from_an_empty_site_of_Zn_to_its_neighbours_less_any_that_has_left_its_site_Å": [2.285, 2.294, 2.301]}, "barrier_eV": [1.319, 1.381, 1.368]}}, "run_times": ["r²SCAN relaxation and search for lower states of the perfect supercell, in the DFT code (256 atoms): 191 s on 32 vCPUs (AMD EPYC).", "r²SCAN relaxation and search for lower states, in the DFT code (255 atoms): 282 s on 32 vCPUs (AMD EPYC 9755).", "r²SCAN relaxations and searches for lower states under strain of the perfect supercell, in the DFT code, 7 runs (256 atoms): 303 to 923 s each on 32 vCPUs (AMD EPYC, Intel Xeon).", "r²SCAN relaxations and searches for lower states under strain, in the DFT code (255 atoms): 1,766 s on 32 vCPUs (AMD EPYC 9755).", "r²SCAN saddle search and search for lower states, in the DFT code (255 atoms): 1,222 s on 32 vCPUs (AMD EPYC 9755).", "r²SCAN saddle searches and searches for lower states under strain, in the DFT code (255 atoms): 3,447 s on 32 vCPUs (AMD EPYC 9755).", "HSE06 relaxation and search for lower states of the perfect supercell, in the DFT code (256 atoms): 50 s on one H200.", "HSE06 relaxation and search for lower states, in the DFT code (255 atoms): 61 s on one H100.", "HSE06 saddle search and search for lower states, in the DFT code (255 atoms): 59 s on one H100.", "PBEsol relaxation and search for lower states of the perfect supercell, in the DFT code (256 atoms): 278 s on 16 vCPUs (Intel Xeon).", "PBEsol relaxation and search for lower states, in the DFT code (255 atoms): 327 s on 16 vCPUs (Intel Xeon 6975P-C).", "PBEsol saddle search and search for lower states, in the DFT code (255 atoms): 349 s on 16 vCPUs (AMD EPYC 9755)."]}